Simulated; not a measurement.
{"formula": "Na2W2O7", "space_group": "Cmce", "property": "relaxed structure and ground state", "method": {"name": "revPBE", "program": "dft", "in_general": "The crystal is relaxed with density functional theory in a plane-wave PAW code, using revPBE, a GGA functional, with spin. DFT starts from a learned potential's guess (PET-MAD or PET-OMat) where that lies near the starting structure, and from the starting structure too where the guess goes far. A few collinear magnetic orders are tried wherever a moment survives, and the relaxation keeps the starting symmetry unless such an order lowers it. All this is at 0 K, for perfectly ordered crystals, without zero-point energy, spin–orbit coupling, a Hubbard U or long-range dispersion forces."}, "values": {"volume_Å3_per_atom": 15.83, "density_g_per_cm3": 5.01, "formation_energy_eV_per_atom": -2.092, "band_gap_eV": 3.9, "least_direct_gap_eV": 3.9, "magnetic_order": "none"}, "structure": {"cell": {"a": 7.33, "b": 12.381, "c": 15.351}, "sites": [["Na", "8d", 0.2467, 0, 0], ["Na", "8f", 0, 0.1702, 0.3481], ["W", "8e", 0.25, 0.4123, 0.25], ["W", "8f", 0, 0.2453, 0.5871], ["O", "8f", 0, 0.1277, 0.0343], ["O", "8f", 0, 0.1245, 0.7787], ["O", "8f", 0, 0.1421, 0.5054], ["O", "16g", 0.2058, 0.0017, 0.3362], ["O", "16g", 0.2014, 0.2314, 0.6553]], "relaxed_in": "revPBE", "starting_structure": "a measured one from the Crystallography Open Database", "before_relaxation": {"space_group": "Cmce", "cell": {"a": 7.216, "b": 11.899, "c": 14.716}, "sites": [["Na", "8d", 0.2493, 0, 0], ["Na", "8f", 0, 0.1741, 0.3443], ["W", "8e", 0.25, 0.4139, 0.25], ["W", "8f", 0, 0.2469, 0.5854], ["O", "8f", 0, 0.1245, 0.0289], ["O", "8f", 0, 0.1256, 0.7816], ["O", "8f", 0, 0.141, 0.5019], ["O", "16g", 0.1991, 0.0073, 0.3361], ["O", "16g", 0.2042, 0.2323, 0.6554]]}}, "measured": ["Measured at an unlisted temperature: a = 7.216 Å, b = 11.899 Å and c = 14.716 Å (Okada et al., Acta Crystallographica B 31, 1200, 1975; COD 2106575). The relaxed volume is 10.3% larger. In the measured cell, the relaxed fractional coordinates put every atom within 0.09 Å of its measured place."], "notes_on_the_results": {"notes": ["Relaxed Na₂W₂O₇: space group Cmce, 44 atoms in the primitive cell, 15.83 Å³ per atom, 5.01 g/cm³", "Neighbours: Na1 has 6 O (2 at 2.46, 2 at 2.54 and 2 at 2.56 Å) [NaO₆ octahedron, angles 83 to 109°]. Na2 has 6 O at 2.44 to 2.76 Å. W1 has 6 O (2 at 1.76, 2 at 1.94 and 2 at 2.32 Å) [WO₆ octahedron, uneven bonds, angles 79 to 102°]. W2 has 4 O (1 at 1.77, 1 at 1.79 and 2 at 1.82 Å) [WO₄ tetrahedron]. O1 and O4 have 1 W at 1.76 to 1.77 Å and 2 Na at 2.46 to 2.58 Å. O2 has 2 W at 1.94 Å (142° apart) and 1 Na at 2.76 Å. O3 has 1 W at 1.79 Å and 3 Na (1 at 2.44 and 2 at 2.56 Å). O5 has 2 W at 1.82 and 2.32 Å and 1 Na at 2.51 Å. The shortest Na–Na distance is 3.62 Å, W–W 3.66 Å and Na–W 3.79 Å.", "Formation energy: −2.092 eV per atom, from bcc Na (space group Im-3m), bcc W (space group Im-3m) and O₂ molecules.", "Magnetism: no moments survive from a start with parallel spins.", "Band gap (revPBE): 3.90 eV, direct, at a point near k = (0.47, 0.04, 0). The valence bands are as high at the zone-boundary point k = (0, 1, 0), to within 0.01 eV. Here k is in the reciprocal axes of the conventional cell."]}, "run_times": {"this_calculation": ["The learned potential PET-MAD, first guess at the structure, which DFT may not use (44 atoms): 14 s on 4 vCPUs (AMD EPYC).", "revPBE single point (44 atoms, 16 k-points, spin-polarised): 23 s on 4 vCPUs (AMD EPYC).", "revPBE single point (44 atoms, 60 k-points): 24 s on 16 vCPUs (AMD EPYC).", "revPBE relaxation (44 atoms, 16 k-points, 8 steps): 14 s on 16 vCPUs (AMD EPYC).", "revPBE single point with band energies, 3 runs (44 atoms, 16 k-points): from 15 s (bands at 48 k-points) to 25 s (bands at 56 k-points) on 16 vCPUs (AMD EPYC), summing to 56 s.", "Together these used 28 vCPU-minutes."]}}